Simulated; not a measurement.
{"title": "The residual resistivity of Cr3Si (A15) with a long-range order of 0.75", "composition, at.%": {"Cr": 75.0, "Si": 25.0}, "the perfect crystal": "Cr3Si (A15), Pm-3n (223)", "series": ["The residual resistivity of Cr3Si (A15) as it loses its order", "The residual resistivity of silicides with a long-range order of about 0.75"], "method": "The Kubo–Greenwood formula, summed by our own script on the levels and velocities of plane-wave PAW DFT in VASP 6.6.1, in PBEsol, r²SCAN and LDA, all on structures that PBEsol relaxed at 400 eV on 2×2×2 k-points. Each method has one self-consistent run on each cell, on 8 other inequivalent k-points, at 400 eV, with a Gaussian smearing of 0.1 eV and the PBE PAW datasets Si and Cr_pv. The moments are collinear and began parallel, but were free to turn over, and no other magnetic order was tried. Each spin's resistivity is fitted alone, and the two are combined in parallel, as if no spin flipped. PBEsol comes first, since r²SCAN tends to overestimate metals' moments. Since weak moments are easily lost, each run's charge first settled without spin, and moments of 1.5 μB on each Cr then had 20 steps of plain mixing, before Pulay's. The atoms' relaxation lacked that care, and may have had smaller moments or none. The perfect crystal was run without spin, though r²SCAN gives it moments in some of our other runs. A periodic cell conducts perfectly by itself, so each one's conductivity, as a mean over directions, was summed with an added scattering rate η of 0.1 to 0.5 eV (a Lorentzian's half width), and fitted to 1/(ρ + aη) + cη. The result is the cells' mean ρ, and the extrapolation is our own. The atoms are at rest, so it leaves out phonons, as well as grain boundaries, surfaces, spin–orbit coupling and localisation beyond the cell.", "structures found by": "Three supercells of different shapes each had 144 Cr and 48 Si sites. In each, 9 random atoms of each element swapped places. The long-range order is 1 less the shares of each element's sites that hold the other, so that 0 is random. Each cell was shaken and relaxed on the learned potential PET-MAD, and PBEsol then relaxed its atoms and its cell. The disorder is frozen in, and wasn't annealed. We didn't calculate whether the crystal would hold so much, or would hold it in this form, so a real film may instead have other defects, clusters or a second phase.", "our tests": "We compared about 680 of our results with about 3 defects for each 100 sites, in PBEsol, with the dilute limit by another method and program, which they needn't match exactly. In hosts with ample carriers, about 530 defects with no spin gave a median of 0.99 times that limit, with four fifths between 0.78 and 1.22 times, and all between 0.3 and 2.5. Another 70 weak scatterers, whose limit is under 5 µΩ·cm, gave 0.8 to 2.3 times, and 34 that were run with spin 0.2 to 1.9. In semimetals and other hosts with few carriers, 46 gave 0.1 to 3.3 times. That leaves out the cases that we call unresolved and ten whose guests lay in another place, and no larger amount was compared. The functionals share these errors, so their spread is no bound on them.", "lab check": "This method narrowly passed its lab check on crystals. r²SCAN (or PBEsol, for three with moments) was off by a factor of 1.32 on average, where our limit for passing is 1.35, against the measured residual resistivities of 21 crystals with 2 to 26% of vacancies or solutes. It gave 0.6 to 1.3 times the measured value, but 3.5 times for one nitride whose perfect crystal is unstable. It put in the right order all ten pairs that differ only in amount, and whose measured values differ by over 20%. None had interstitials or exchanged atoms, and none was of NiAl, TiN, Ru, Mo, Rh or Ir.", "doubts": ["Its moments began parallel, and its electrons' spins never flip. Unaligned moments or spin–orbit coupling could raise the value. r²SCAN tends to overestimate metals' moments."], "results": {"PBEsol": {"the residual resistivity, in µΩ·cm": 99.8, "the same from each cell alone, µΩ·cm": [99.8, 98.9, 101], "the same from η of 0.2 to 0.6 eV, µΩ·cm": 101, "the same for each spin alone, along the starting moments and against them, as a mean over the cells with spin, µΩ·cm": [200, 200], "the same for the perfect crystal, which should give zero, µΩ·cm": 4.7, "states at the Fermi level, per eV and atom": 0.79, "the perfect crystal's states there": 0.67, "energy over the perfect crystal, eV per atom": 0.126, "mean and largest size of an atom's moment, μB": [0.0, 0.02], "each cell's net moment and the sum of its atoms' moments' sizes, μB": [[0.0, 0.0], [0.0, 0.0], [0.0, 0.0]]}, "r²SCAN": {"the residual resistivity, in µΩ·cm": 102, "the same from each cell alone, µΩ·cm": [103, 99.9, 102], "the same from η of 0.2 to 0.6 eV, µΩ·cm": 103, "the same for each spin alone, along the starting moments and against them, as a mean over the cells with spin, µΩ·cm": [210, 200], "the same for the perfect crystal, which should give zero, µΩ·cm": 3.8, "states at the Fermi level, per eV and atom": 0.72, "energy over the perfect crystal, eV per atom": 0.128, "mean and largest size of an atom's moment, μB": [0.09, 0.83], "each cell's net moment and the sum of its atoms' moments' sizes, μB": [[2.6, 13.5], [6.0, 18.6], [5.0, 17.3]]}, "LDA": {"the residual resistivity, in µΩ·cm": 99.1, "the same from each cell alone, µΩ·cm": [98.8, 98.2, 100], "the same from η of 0.2 to 0.6 eV, µΩ·cm": 100, "the same for each spin alone, along the starting moments and against them, as a mean over the cells with spin, µΩ·cm": [200, 200], "the same for the perfect crystal, which should give zero, µΩ·cm": 4.8, "states at the Fermi level, per eV and atom": 0.8, "the perfect crystal's states there": 0.67, "energy over the perfect crystal, eV per atom": 0.131, "mean and largest size of an atom's moment, μB": [0.0, 0.0], "each cell's net moment and the sum of its atoms' moments' sizes, μB": [[0.0, 0.0], [0.0, 0.0], [0.0, 0.0]]}}, "the methods' range, as % of their mean": 3, "the relaxed cells, in PBEsol": {"density, g/cm³": 6.82, "the perfect crystal's density, g/cm³": 6.9, "swelling over the perfect crystal with as many sites, % by volume (unsure by 0.5 points or more)": 1.1, "the largest principal strain of any cell against the perfect crystal, at equal volumes, % (unsure by up to 2 points)": 0.1, "rms move of the atoms from their sites, Å": 0.03, "shortest and typical distance from an atom of the first element to the nearest of the second, Å": {"Si–Si": [2.44, 2.54], "Si–Cr": [2.24, 2.48], "Cr–Cr": [2.17, 2.22]}}, "the first cell": {"vectors, Å": [[0.003, -8.949, -8.939], [0.003, -8.952, 8.942], [-13.442, 0.005, 0.0]], "atoms, Å": [["Si", -6.72, -11.16, 2.23], ["Si", -8.97, -6.64, -1.1], ["Si", -6.71, -6.71, -2.27], ["Si", -8.98, -8.95, -4.44], ["Si", -8.94, -8.96, -0.01], ["Si", -6.71, -6.73, 6.72], ["Si", -8.95, -8.95, 4.48], ["Si", -6.7, -12.29, 4.47], ["Si", -6.73, -11.18, 6.71], ["Si", -8.95, -13.41, 4.47], ["Si", -6.7, -2.26, 2.23], ["Si", -7.83, -13.34, -2.15], ["Si", -8.98, -4.47, 4.46], ["Si", -7.84, -8.94, -6.69], ["Si", -6.69, -15.64, 2.25], ["Si", -8.97, -8.95, 8.93], ["Si", -4.46, -6.73, -1.11], ["Si", -2.22, -6.72, -2.25], ["Si", -4.48, -8.96, -4.47], ["Si", -4.47, -8.98, 0.01], ["Si", -2.26, -15.67, -2.21], ["Si", -4.48, -8.96, 4.49], ["Si", -4.47, -2.23, -1.11], ["Si", -2.22, -11.19, 6.69], ["Si", -4.46, -4.49, -4.45], ["Si", -2.24, -2.23, 2.22], ["Si", -4.47, -4.47, 0.02], ["Si", -2.23, -11.19, -2.23], ["Si", -2.23, -6.72, -6.7], ["Si", -4.49, -8.93, -8.91], ["Si", -11.22, -11.22, 2.24], ["Si", -13.43, -13.43, -0.01], ["Si", -11.21, -5.61, -4.55], ["Si", -11.23, -6.72, -2.25], ["Si", 0.0, -8.95, -4.47], ["Si", -10.08, -8.95, 2.23], ["Si", -11.23, -6.7, 2.24], ["Si", -13.42, -8.94, 0.0], ["Si", -0.01, -6.71, 5.59], ["Si", -11.18, -15.66, -2.22], ["Si", -13.43, -8.96, 4.46], ["Si", -11.2, -11.19, 6.7], ["Si", -0.02, -13.41, 4.47], ["Si", -11.19, -11.18, -6.7], ["Si", -13.43, -4.47, 0.0], ["Si", -11.2, -11.18, -2.23], ["Si", 0.0, -13.4, -4.48], ["Si", -13.44, -0.01, -0.01], ["Cr", -8.97, -11.17, 1.11], ["Cr", -8.96, -11.19, 3.34], ["Cr", -6.72, -10.09, -0.01], ["Cr", -6.72, -12.31, -0.02], ["Cr", -5.58, -13.41, 2.24], ["Cr", -7.82, -13.42, 2.25], ["Cr", -8.96, -13.42, 0.04], ["Cr", -8.96, -6.69, -3.38], ["Cr", -6.7, -5.61, -4.46], ["Cr", -6.71, -7.84, -4.47], ["Cr", -5.59, -8.94, -2.23], ["Cr", -7.84, -8.93, -2.24], ["Cr", -8.97, -6.73, 1.16], ["Cr", -8.98, -6.71, 3.35], ["Cr", -6.72, -5.6, 0.0], ["Cr", -6.7, -7.84, -0.03], ["Cr", -5.58, -8.94, 2.23], ["Cr", -7.81, -8.93, 2.23], ["Cr", -6.74, -6.71, 2.23], ["Cr", -8.95, -6.7, 5.61], ["Cr", -8.96, -15.64, -1.11], ["Cr", -6.73, -5.58, 4.49], ["Cr", -6.73, -7.82, 4.48], ["Cr", -5.6, -8.97, 6.73], ["Cr", -7.84, -8.95, 6.71], ["Cr", -8.95, -11.19, 5.61], ["Cr", -8.97, -2.23, -1.12], ["Cr", -6.73, -10.02, 4.48], ["Cr", -5.6, -4.46, -2.22], ["Cr", -7.84, -4.47, -2.23], ["Cr", -8.96, -2.24, 1.11], ["Cr", -8.95, -11.17, -5.6], ["Cr", -6.73, -1.12, 0.01], ["Cr", -6.72, -3.36, 0.0], ["Cr", -5.6, -4.49, 2.23], ["Cr", -7.84, -4.48, 2.23], ["Cr", -8.94, -4.46, -0.01], ["Cr", -8.96, -11.2, -3.34], ["Cr", -8.96, -11.2, -1.13], ["Cr", -6.73, -10.08, -4.49], ["Cr", -6.72, -12.31, -4.45], ["Cr", -5.54, -13.44, -2.22], ["Cr", -6.71, -11.15, -2.25], ["Cr", -8.94, -15.67, 1.12], ["Cr", -8.95, -6.7, -5.59], ["Cr", -6.72, -14.51, -0.01], ["Cr", -6.73, -16.75, 0.02], ["Cr", -5.58, -8.93, -6.7], ["Cr", -4.48, -11.2, 1.1], ["Cr", -4.48, -11.21, 3.35], ["Cr", -2.22, -10.08, 0.01], ["Cr", -2.23, -12.31, 0.01], ["Cr", -1.13, -13.44, 2.22], ["Cr", -3.34, -13.43, 2.24], ["Cr", -2.26, -11.2, 2.24], ["Cr", -4.47, -13.42, 0.02], ["Cr", -4.46, -6.71, -3.38], ["Cr", -2.23, -5.6, -4.47], ["Cr", -2.25, -7.85, -4.47], ["Cr", -1.1, -8.96, -2.24], ["Cr", -3.35, -8.94, -2.24], ["Cr", -4.46, -6.71, 1.18], ["Cr", -4.49, -6.72, 3.35], ["Cr", -2.22, -5.6, -0.01], ["Cr", -2.23, -7.85, 0.0], ["Cr", -1.13, -8.95, 2.24], ["Cr", -3.34, -8.94, 2.24], ["Cr", -2.22, -6.7, 2.24], ["Cr", -4.48, -6.7, 5.58], ["Cr", -4.48, -15.66, -1.11], ["Cr", -2.23, -5.59, 4.48], ["Cr", -2.25, -7.83, 4.47], ["Cr", -1.11, -8.94, 6.7], ["Cr", -3.36, -8.97, 6.72], ["Cr", -4.48, -11.19, 5.57], ["Cr", -2.24, -10.07, 4.46], ["Cr", -2.23, -12.3, 4.47], ["Cr", -1.1, -4.48, -2.23], ["Cr", -3.33, -4.48, -2.22], ["Cr", -4.48, -2.23, 1.16], ["Cr", -4.48, -11.19, -5.57], ["Cr", -2.26, -1.11, -0.01], ["Cr", -2.23, -3.36, -0.01], ["Cr", -1.13, -4.47, 2.23], ["Cr", -3.35, -4.48, 2.23], ["Cr", -4.47, -11.2, -3.34], ["Cr", -4.46, -11.2, -1.12], ["Cr", -2.24, -10.08, -4.48], ["Cr", -2.24, -12.3, -4.48], ["Cr", -1.13, -13.45, -2.25], ["Cr", -3.37, -13.42, -2.23], ["Cr", -4.48, -4.48, 4.46], ["Cr", -4.47, -15.65, 1.11], ["Cr", -4.48, -6.71, -5.59], ["Cr", -2.23, -14.54, 0.01], ["Cr", -2.24, -16.78, 0.01], ["Cr", -1.11, -8.94, -6.71], ["Cr", -3.35, -8.94, -6.7], ["Cr", 0.0, -11.19, 1.11], ["Cr", -0.01, -11.19, 3.34], ["Cr", -11.19, -10.08, 0.02], ["Cr", -11.2, -12.32, 0.0], ["Cr", -10.08, -13.44, 2.25], ["Cr", -12.33, -13.43, 2.24], ["Cr", -13.44, -6.7, -3.38], ["Cr", -0.01, -6.71, -1.11], ["Cr", -11.2, -7.87, -4.45], ["Cr", -10.09, -8.94, -2.22], ["Cr", -12.34, -8.95, -2.23], ["Cr", -13.44, -6.71, 1.11], ["Cr", -0.01, -6.71, 3.32], ["Cr", -11.19, -5.56, 0.0], ["Cr", -11.18, -7.82, 0.0], ["Cr", -12.36, -8.95, 2.24], ["Cr", -13.43, -15.67, -1.08], ["Cr", -11.21, -5.58, 4.48], ["Cr", -11.2, -7.82, 4.48], ["Cr", -10.09, -8.96, 6.7], ["Cr", -12.31, -8.95, 6.69], ["Cr", 0.0, -11.19, 5.59], ["Cr", 0.0, -2.24, -1.12], ["Cr", -11.19, -10.08, 4.46], ["Cr", -11.21, -12.28, 4.47], ["Cr", -10.1, -4.48, -2.25], ["Cr", -12.33, -4.47, -2.25], ["Cr", -13.44, -2.23, 1.12], ["Cr", -13.43, -11.17, -5.59], ["Cr", -11.19, -1.12, 0.0], ["Cr", -11.21, -3.35, 0.0], ["Cr", -10.09, -4.48, 2.23], ["Cr", -12.32, -4.46, 2.23], ["Cr", -13.43, -11.18, -3.35], ["Cr", 0.0, -11.18, -1.12], ["Cr", -11.21, -10.07, -4.47], ["Cr", -11.2, -12.29, -4.48], ["Cr", -10.1, -13.41, -2.25], ["Cr", -12.31, -13.42, -2.24], ["Cr", -13.44, -15.68, 1.1], ["Cr", -13.42, -6.72, -5.6], ["Cr", -11.2, -14.54, 0.0], ["Cr", -11.18, -16.77, 0.0], ["Cr", -10.12, -8.93, -6.69], ["Cr", -12.33, -8.95, -6.71], ["Cr", -11.19, -15.66, 2.22]]}, "run_times": ["relaxations with the learned potential PET-MAD, and not DFT, 4 runs (192 atoms): 34 to 36 s each on 4 vCPUs (AMD EPYC).", "PBEsol test for moments, in VASP, 4 runs (192 atoms): 1,943 to 3,208 s each on 32 vCPUs (AMD EPYC, Intel Xeon).", "PBEsol relaxation, in VASP, 5 runs (192 atoms): 797 to 3,999 s each on 32 vCPUs (AMD EPYC, Intel Xeon).", "r²SCAN single point with optical matrix elements, in VASP, 6 runs (192 atoms): 3,577 to 18,113 s each on 32 vCPUs (AMD EPYC, Intel Xeon).", "PBEsol single point with optical matrix elements, in VASP, 6 runs (192 atoms): 2,511 to 10,430 s each on 32 vCPUs (AMD EPYC, Intel Xeon).", "LDA single point with optical matrix elements, in VASP, 6 runs (192 atoms): 2,154 to 10,116 s each on 32 vCPUs (AMD EPYC, Intel Xeon)."]}